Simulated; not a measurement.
{"stack_from_the_bottom_up": "C54 TiSi2(001) | about 3 C atoms per nm² | C54 TiSi2(001)", "subject": "The electrical resistance and the adhesion of a join that holds foreign atoms, such as an etch, a precursor or the air leaves, as at the floor of a via in a chip's wiring.", "series": ["Conductors on both sides of about 3 C atoms per nm² (what changes is the conductor)", "C between two crystals of C54 TiSi2(001) (what changes is its amount)", "About 3 foreign atoms per nm² between two crystals of C54 TiSi2(001) (what changes is their element)"], "method": {"structure": "Plane-wave PAW r²SCAN in our DFT code, at 0 K, with a smooth cutoff centred on 450 eV and no spin–orbit coupling. The slab has 92 atoms and 59 Å², with vacuum beyond it and a dipole correction. Its crystals share one plane lattice, at which each bulk was relaxed along the normal. Each lead's outer planes keep that bulk's spacing, and the upper ones move as one block. The rest was relaxed with 12 k-points in the plane and 0.2 eV of Gaussian smearing, without spin.", "search": "The learned potentials PET-MAD-XS and PET-MAD proposed forms, in 720 relaxations and short anneals. Those varied each crystal's translation and twin, the foreign atoms' places, those of a compound's unlike atoms, and the number of each lead's atoms at its face (by whole formula units), which come from or go to its bulk. 4 of 4 independent searches ended within 0.01 J/m² of PET-MAD's lowest. r²SCAN relaxed 13 forms, and the lowest that kept both leads' crystals whole is given. The faces, their orientation and the repeat were chosen, and the foreign atoms were kept at the join and from forming a gas's molecules, so their loss wasn't tried.", "resistance": "Landauer transmission at zero bias between two semi-infinite perfect crystals, from plane-wave PAW DFT in our DFT code, in r²SCAN, PBEsol and LAK (the meta-GGA of Lebeda, Aschebrock and Kümmel), all on one structure. The junction's potential comes from a slab of 191 atoms, with about 15 Å or more of each crystal, k-points that span 38 Å or more, a Gaussian smearing of 0.1 eV and no search for lower electronic states. Each crystal's potential comes from a bulk run of its own. The plane waves fade out smoothly around 390 eV in r²SCAN, 390 eV in PBEsol and 570 eV in LAK. The conductance per area, G, is averaged over the electrons' energies at 300 K, with the atoms at rest, and is summed over 100 inequivalent k-points in r²SCAN, on a fixed mesh of 14×14. With G₁ and G₂ the perfect crystals' ballistic conductances, the specific resistance is 1/G − (1/G₁ + 1/G₂)/2, a formula that takes the arriving electrons' directions to be randomised. 1 fΩ m² is 10⁻¹⁵ Ω m².", "adhesion": "The work of separation is the least that was found for a cut at the join, with the foreign atoms free to take any place on either face, so a fast crack may need more. The leads' atoms only relax after each such move, though that can rebuild a face. None comes from or goes to the bulk on parting, so the faces keep any vacancies of the join. The potentials relaxed 688 partings, and r²SCAN their best 6. Those came from two independent searches, whose works agreed within 0.01 J/m². They tried other places for the foreign atoms only in cuts that ran among them or within about a plane of the nearest, though then from any depth, and only relaxed the other cuts. Each half keeps the stack's plane lattice, and was shaken and relaxed by r²SCAN, with no other search for reconstructions. The energies are single points with 28 k-points and 0.15 eV of smearing, extrapolated to none, each with a search for lower electronic states, which tries other magnetic orders in r²SCAN only. PBEsol and RPBE use r²SCAN's structures, scaled evenly to their own mean volume of the two leads."}, "checks_and_errors": {"resistance": "This method missed its lab check. On sharp joins of 27 pairs of elemental metals, the main method differed from the resistances measured in cold, mostly sputtered multilayers by a factor of 1.8 on average, with 16 too high, and several off by over threefold. A magnet counted by a quarter of the sum of its two spins' resistances. Without the 4 pairs that mix most in those samples the mean factor was 1.6. Where two pairs' measurements differ by over 75%, it ordered them rightly 83% of the time. Through a layer of h-BN it was many orders of magnitude under the one measurement, whose transferred sheet may not have been in clean contact. We found no usable measurement for a conducting liner, a residue or a compound's join. As a second code, SIESTA with TBtrans repeated 88 of our smaller junctions in PBEsol, on the same structures and by the same formula. Of those, 53 had a liner or residue, and 81 were drawn at random. It gave no result on 2 more. It hadn't finished 2 more. Our DFT code's whole resistance differed from SIESTA's by a median 1.9%, and by at most 17%.", "adhesion": "Works of adhesion missed our lab check, on 12 similar pairs, nearly all with Cu. Clean cells at 0 K differed from the measurements, most of which were made hot, by 99% of their size on average (10 too high).", "our_tests_of_these_stacks": "In 12 stacks, longer leads with refined k-points moved the resistance by under 4%, but by 9% through graphene. In eight, denser k-points moved the work by under 1%. The structure is far less sure. Nearly tied forms have differed twofold in resistance. In ten such joins a repeat of 1.6 to 2 times the area, with nearly the same amount, changed the resistance by a median 11% and by up to 33%. It changed the work by a median 11% and by up to 43%, except that the weakest join's doubled. Those changes include any misses of the searches. In 12 drawn at random, a search of twice the effort from another seed ended over 0.01 J/m² lower twice and higher twice, by up to 0.09 J/m² (about 4% of a typical work). ", "limits": "A join with foreign atoms is in the lowest form that was found with the conductors' faces free to rearrange, and not as a process would leave it. Leads of one conductor are aligned or twinned, so their clean join has no ordinary grain boundary and little or no resistance, whereas two conductors' has its own. The repeat is too small for wide islands. Semilocal functionals can make an oxide or a halide conduct too well."}, "layers_in_r²SCAN": {"lower TiSi2": {"crystal": "C54", "axes_of_its_indices_A": [4.8, 8.2, 8.5], "surface_cells": 3, "principal_strains_in_the_plane_percent": [0.0, 0.0], "strain_along_the_normal_percent": 0.0}, "C": {"atoms": {"C": 2}, "atoms_per_nm2": 3.4, "range_of_their_heights_A": 0.54}, "upper TiSi2": {"crystal": "C54", "axes_of_its_indices_A": [4.8, 8.2, 8.5], "surface_cells": 3, "principal_strains_in_the_plane_percent": [0.0, 0.0], "strain_along_the_normal_percent": 0.0, "least_angle_between_its_closest_rows_and_those_of_the_crystal_below_deg": 0}, "the_conductor's_atoms_at_the_join_beyond_two_perfect_faces": 0}, "resistance": {"by_method": {"r²SCAN": {"specific_resistance_fOhm_m2": 1.42, "conductance_per_fOhm_m2": 0.3055, "perfect_crystal's_ballistic_conductance_per_fOhm_m2": 0.539, "percent_of_channels_reflected": 43.3, "change_in_the_resistance_on_every_other_k_point_percent": 3.5}, "PBEsol": {"specific_resistance_fOhm_m2": 1.44, "conductance_per_fOhm_m2": 0.3032, "perfect_crystal's_ballistic_conductance_per_fOhm_m2": 0.538, "percent_of_channels_reflected": 43.6, "change_in_the_resistance_on_every_other_k_point_percent": 2.7}, "LAK": {"specific_resistance_fOhm_m2": 1.39, "conductance_per_fOhm_m2": 0.3093, "perfect_crystal's_ballistic_conductance_per_fOhm_m2": 0.543, "percent_of_channels_reflected": 43.0, "change_in_the_resistance_on_every_other_k_point_percent": 4.1}}, "range_across_methods_as_percent_of_their_mean": 3.4, "what_it_adds_to_a_via_of_10_by_10_nm_in_r²SCAN_ohm": 14.2}, "adhesion": {"the weakest cut": {"work_of_separation_J_m2": {"r²SCAN": 2.85, "PBEsol": 3.23, "RPBE": 2.41}, "C_atoms_on_each_half": {"lower": 1, "upper": 1}, "outer_layers_of_each_relaxed_half_ending_at_its_face": {"lower": "6 Si + 3 Ti / 6 Si + 3 Ti + 1 C", "upper": "6 Si + 3 Ti / 6 Si + 3 Ti + 1 C"}, "work_functions_of_the_parted_faces_in_r²SCAN_eV": {"lower half": 3.99, "upper half": 4.0}}}, "the_last_work_in_two_codes_by_r²SCAN_on_the_relaxation's_k_points_J_m2": {"VASP": 2.86, "our DFT code": 2.86}, "other_low_forms": [{"r²SCAN_energy_over_the_given_form_J_m2": 0.046, "r²SCAN_specific_resistance_fOhm_m2": 1.44}, {"r²SCAN_energy_over_the_given_form_J_m2": 0.098, "r²SCAN_specific_resistance_fOhm_m2": 2.49}], "with_copper_for_comparison": {"Cu(111) | about 3 C atoms per nm² | Cu(111)": {"specific_resistance_fOhm_m2": {"r²SCAN": 0.305, "PBEsol": 0.303, "LAK": 0.311}, "work_of_separation_J_m2": {"r²SCAN": 2.79, "PBEsol": 2.99, "RPBE": 1.94}}}, "bonds_and_charges_in_r²SCAN": {"C": {"its_atoms": {"C": {"atoms": 2, "mean_bader_charge_e": -2.68}}, "their_neighbours": {"C-C": {"shortest_A": 2.87}, "C-Si": {"shortest_A": 1.85, "within_2.24_A": {"for_each_atom": 4.0, "mean_A": 1.98}}, "C-Ti": {"shortest_A": 2.44, "within_2.65_A": {"for_each_atom": 3.0, "mean_A": 2.47}}}, "the_leads'_atoms_that_it_touches_beyond_that_range": {"Si": {"atoms": 6, "mean_bader_charge_e": 0.23}, "Ti": {"atoms": 6, "mean_bader_charge_e": 1.28}}}, "the leads' deeper relaxed planes": {"lower TiSi2": {"Si": {"atoms": 12, "mean_bader_charge_e": -0.61}, "Ti": {"atoms": 6, "mean_bader_charge_e": 1.25}}, "upper TiSi2": {"Ti": {"atoms": 6, "mean_bader_charge_e": 1.25}, "Si": {"atoms": 12, "mean_bader_charge_e": -0.61}}}, "net_bader_charge_e_per_nm2": {"C": -9.1}}, "notes": ["From the bottom up, the repeat's layers of atoms around the C are 6 Si + 3 Ti / 6 Si + 3 Ti / 1 C / 1 C / 6 Si + 3 Ti / 6 Si + 3 Ti, with 2.2, 0.9, 0.5, 0.9 and 2.2 Å between their mean heights. The plane there that the fewest bonds between the leads' atoms cross has 71% as many as in the lower crystal, counting a bond as fading from 2.62 to 2.93 Å."], "structure": {"about": "The relaxed slab. Its first 18 atoms and its next 18 are perfect crystal, which the lower and the upper lead continue.", "cell_A": [[8.2279, 0.0, 0.0], [-4.1139, 7.1682, 0.0], [0.0, 0.0, 33.0]], "atoms_A": [["Si", 2.777, 4.779, 8.63], ["Si", -1.337, 2.389, 8.63], ["Si", 2.777, 0.0, 8.63], ["Si", 1.337, 2.389, 8.63], ["Si", 5.451, 0.0, 8.63], ["Si", 5.451, 4.779, 8.63], ["Ti", 0.0, 4.779, 8.63], ["Ti", 4.114, 2.389, 8.63], ["Ti", 0.0, 0.0, 8.63], ["Si", 3.394, 3.584, 6.5], ["Si", 7.508, 1.195, 6.5], ["Si", -0.72, 5.973, 6.5], ["Si", 0.72, 3.584, 6.5], ["Si", 4.834, 1.195, 6.5], ["Si", -3.394, 5.973, 6.5], ["Ti", 2.057, 5.973, 6.5], ["Ti", -2.057, 3.584, 6.5], ["Ti", 2.057, 1.195, 6.5], ["Ti", 4.012, 4.976, 23.842], ["Ti", 4.012, 0.198, 23.842], ["Ti", -0.102, 2.587, 23.842], ["Si", 1.235, 0.198, 23.842], ["Si", 5.349, 2.587, 23.842], ["Si", 1.235, 4.976, 23.842], ["Si", 6.789, 0.198, 23.842], ["Si", 2.675, 2.587, 23.842], ["Si", -1.439, 4.976, 23.842], ["Ti", -2.159, 6.171, 25.972], ["Ti", 6.069, 1.392, 25.972], ["Ti", 1.955, 3.782, 25.972], ["Si", 0.618, 1.392, 25.972], ["Si", 4.732, 3.782, 25.972], ["Si", 0.618, 6.171, 25.972], ["Si", 3.292, 6.171, 25.972], ["Si", 3.292, 1.392, 25.972], ["Si", -0.822, 3.782, 25.972], ["Si", -0.737, 5.95, 15.117], ["Si", 3.355, 3.672, 14.965], ["Si", -0.629, 1.132, 15.164], ["Si", -3.462, 6.069, 14.988], ["Si", 0.649, 3.685, 15.139], ["Si", 5.059, 1.086, 14.843], ["Ti", 2.068, 1.234, 15.125], ["Ti", 2.076, 5.985, 15.164], ["Ti", 6.095, 3.574, 15.096], ["Si", 2.751, 2.374, 12.901], ["Si", 6.929, 0.0, 12.926], ["Si", -1.319, 4.786, 12.938], ["Si", 1.347, 0.036, 12.889], ["Si", 1.302, 4.774, 12.953], ["Si", 5.467, 2.412, 12.864], ["Ti", 0.002, 2.393, 12.975], ["Ti", -0.029, 7.137, 12.887], ["Ti", 4.131, 4.782, 12.88], ["Si", 3.389, 1.204, 10.775], ["Si", 3.374, 5.979, 10.772], ["Si", -0.728, 3.574, 10.796], ["Si", 0.72, 1.212, 10.786], ["Si", 0.744, 5.967, 10.777], ["Si", 4.841, 3.588, 10.754], ["Ti", 2.058, 3.59, 10.78], ["Ti", 6.171, 1.19, 10.77], ["Ti", -2.053, 5.973, 10.773], ["Ti", 6.05, 1.381, 17.308], ["Ti", 2.031, 3.791, 17.376], ["Ti", -2.17, 6.131, 17.347], ["Si", 4.771, 3.693, 17.507], ["Si", 0.527, 6.234, 17.308], ["Si", 0.635, 1.415, 17.355], ["Si", 3.36, 1.297, 17.484], ["Si", -0.751, 3.681, 17.333], ["Si", 3.066, 6.28, 17.629], ["Ti", 3.994, 2.583, 19.592], ["Ti", -0.104, 4.973, 19.497], ["Ti", -0.073, 0.228, 19.585], ["Si", -2.853, 4.991, 19.571], ["Si", 5.31, 0.197, 19.546], ["Si", 1.217, 2.58, 19.534], ["Si", 2.659, 4.954, 19.608], ["Si", 2.665, 0.161, 19.583], ["Si", -1.404, 2.592, 19.519], ["Ti", -2.16, 3.776, 21.692], ["Ti", 1.955, 6.176, 21.703], ["Ti", 1.951, 1.393, 21.699], ["Si", -3.491, 6.162, 21.697], ["Si", 4.752, 1.386, 21.7], ["Si", 0.626, 3.792, 21.676], ["Si", 3.285, 3.778, 21.718], ["Si", -0.822, 6.154, 21.686], ["Si", 7.381, 1.399, 21.695], ["C", 3.908, 5.082, 16.505], ["C", 4.218, 2.283, 15.967]]}, "run_times": ["r²SCAN relaxation of a bulk crystal, in our DFT code (6 atoms): 24 s on 16 vCPUs (AMD EPYC).", "r²SCAN relaxation of the bulk crystals on their common plane lattice, in our DFT code (6 atoms): 42 s on 16 vCPUs (AMD EPYC).", "search for the stack's forms with the learned potentials PET-MAD-XS and PET-MAD, 4 runs (92 atoms): 901 to 1,424 s each on 16 vCPUs (AMD EPYC).", "r²SCAN relaxation of the stack, in our DFT code, 13 runs (89 to 92 atoms): 82 to 441 s each on 16 vCPUs (AMD EPYC, AMD EPYC 9755, Intel Xeon, Intel Xeon 6975P-C).", "r²SCAN single point of a strained bulk crystal, in our DFT code (6 atoms): 46 s on 16 vCPUs (AMD EPYC).", "r²SCAN single point, in our DFT code, 5 runs (46 to 92 atoms): 415 to 1,222 s each on 16 vCPUs (AMD EPYC 9755, Intel Xeon, Intel Xeon 6975P-C).", "search for the weakest cut with the learned potentials PET-MAD-XS and PET-MAD, 2 runs (92 atoms): 199 to 202 s each on 16 vCPUs (AMD EPYC).", "r²SCAN relaxation of one of the parted halves, in our DFT code, 12 runs (45 to 47 atoms): 35 to 94 s each on 16 vCPUs (AMD EPYC, AMD EPYC 9755, Intel Xeon, Intel Xeon 6975P-C).", "PBEsol relaxation of a bulk crystal, in our DFT code (6 atoms): 32 s on 16 vCPUs (AMD EPYC).", "PBEsol single point, in our DFT code, 3 runs (46 to 92 atoms): 159 to 697 s each on 16 vCPUs (AMD EPYC 9755, Intel Xeon 6975P-C).", "RPBE relaxation of a bulk crystal, in our DFT code (6 atoms): 37 s on 16 vCPUs (AMD EPYC).", "RPBE single point, in our DFT code, 3 runs (46 to 92 atoms): 163 to 763 s each on 16 vCPUs (AMD EPYC 9755, Intel Xeon, Intel Xeon 6975P-C).", "r²SCAN transmission in our DFT code, 4 runs (191 atoms): 61 to 217 s each on one H100.", "PBEsol transmission in our DFT code (191 atoms): 68 s on one H100.", "LAK transmission in our DFT code (191 atoms): 101 s on one H100."]}